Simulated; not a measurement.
{"film": "amorphous SiOₓ with x = 1.75", "gas": "H₂", "bond": "Si–Si", "reaction": "Si–Si + H₂ → Si–H + H–Si", "method": "Plane-wave PAW DFT in VASP 6.6.1, at Γ, in fixed periodic cells with one molecule and no spin. The learned potential PET-MAD, with D3(BJ), proposed paths from each bond's roomiest sides, chose the bonds that DFT repeats, and chose the optimiser's steps. r²SCAN+rVV10 converged every minimum and saddle on its own forces at 400 eV, and relaxed down both sides of each saddle. Vibrations, and the energies that an outcome or a doubt quotes, are also at those settings. The other energies are single points at those structures, at 600 eV and with harder PAW datasets for most non-metals, in r²SCAN+rVV10, r²SCAN, rev-vdW-DF2 and PBE0-D3(BJ), of which the last three may prefer other structures. The top and the products were also tried as a triplet and with opposed spins, in r²SCAN+rVV10.", "cells": "The film is modelled by 5 periodic cells, with no surface, which were chosen from 12 for a low energy and a wide gap. Each was built from chosen groups, with no dangling bond, by Wooten, Winer and Weaire's bond switching on our own rough springs, at a chosen 2.2 g/cm³, so its chemistry is assumed, and a deposited film has more defects. The learned potential PET-MAD-S 1.6 then relaxed each, with or without a brief anneal, and kept whichever of 30 or more local disturbances lowered it, and r²SCAN+rVV10 relaxed it to zero stress. This record uses 3 of them, with their atoms relaxed again in VASP.", "atoms_in_a_cell": {"Si": 40, "O": 70}, "check_against_measurements": "These reactions missed our check against the literature, which is thin, and covers only H₂O and H₂ at Si–O, Ge–O, Si–Si and Si–N. With zero-point energies, r²SCAN+rVV10's lowest energies of reaction were 0.5 to 1.6 eV under four measured enthalpies, in silica, a sodium silicate and amorphous silicon, with one sign right. That mean error of 1.1 eV, or 530% of their size, misses both our first mark of 35% and the looser 0.3 eV that replaced it. Looking afterwards, we found each measured value between our lowest and typical ones, so these quickly made cells' most strained bonds are probably weaker than those that such measurements see. Only two of three measured orders were right, as H₂ came out harder to free from silicon than from its nitride. Two barriers met their mark of 25% on average, which says little: H₂'s release from silicon was 36% too high, and SiO₂'s typical barrier for H₂O matched a value that a model only extrapolates from the growth of cracks.", "known_errors": "In 14 such reactions of small molecules, all four functionals put the top too low against CCSD(T), by 0.16 to 0.23 eV on average (12 to 18%). So their agreement doesn't bound the error, and a rate may be 10³ to 10⁴ times too high at 25 °C, though tunnelling would raise the true one. Their energies of reaction were 0.03 to 0.05 eV off (4 to 8%). At 26 bonds in films, none of them a sulphide or selenide, our second DFT code agreed in r²SCAN+rVV10 to about 0.01 eV (1 to 2%). So did a 2×2×2 mesh, but for In₂O₃ and silicon's Si–Si, where it was 0.05 to 0.08 eV higher (3 to 13%). The search can miss the molecule's lowest pose near a bond, which leaves a barrier too low. The rest is by the learned potential. In a cell twice as wide, tops moved by 0.05 eV on average (3%) and products by 0.08 eV (13%), mostly down. The choice of random bonds leaves a typical value unsure by about 0.2 eV (11% of a top, and 27% of an energy of reaction), and a lowest value depends on these cells' few most strained bonds. In eight cases of silicon's compounds with no metal, a search with twice the effort moved no lowest or median top or energy of reaction by over 0.07 eV (7% of their mean size).", "definitions": "The molecule H–Y splits across one of the film's bonds M–X, to give M–Y and X–H. Here M is Si, X is Si, and Y is the molecule's other H. Energies over the free gas include the strain of making room in a cell of fixed volume, which a surface would spare, and which can outweigh the bonds' own energies in a dense film or for a large molecule. The molecule reacts alone, inside the film. A second molecule, a surface, a charge or a radical can lower the barrier greatly. Other reactions, as where H goes to an atom that isn't bonded to M, weren't searched, and may be easier or end lower. These products too may lie lower once they have moved further apart. The top is the path's highest saddle, and the barrier counts from the lowest minimum found before it, which is usually the intact molecule near the bond or bound to M. Its way through the film to that minimum isn't included, and may be the slower step. The potential also proposed other forms of the molecule and of the products near the path's two ends, and the ways between those and the path weren't followed. The energy of reaction is that of the products' lowest form found. Where the film relaxed lower once the gas was taken away, energies count from that. Rates are for one bond, by harmonic transition-state theory, with no tunnelling or back reaction. Only the molecule, M, X and X's own H vibrate, none more softly than 60 cm⁻¹. A prefactor goes with the barrier as given, and so holds the zero-point term. The rate at 1 bar is the rate once there times the chance that a molecule is there, in equilibrium with an ideal gas, and free energies have each gas at 1 bar. The film needn't last at these temperatures.", "search": "The cells have 60 such bonds, counting each from both ends. The potential searched 24 at random, and 24 more whose tops or products were their cell's lowest in a quicker look at the rest. At the random ones it found products that didn't last at 21 and a saddle at 3. Those counts aren't DFT's.", "summary_eV": {"the lowest top over the free gas": {"r²SCAN+rVV10": 2.26, "r²SCAN": 2.35, "rev-vdW-DF2": 2.41, "PBE0-D3(BJ)": 2.3}, "the barrier at the bond with the lowest top": {"r²SCAN+rVV10": 2.36, "r²SCAN": 2.36, "rev-vdW-DF2": 2.51, "PBE0-D3(BJ)": 2.42}, "the lowest energy of reaction": {"r²SCAN+rVV10": -0.14, "r²SCAN": -0.08, "rev-vdW-DF2": 0.0, "PBE0-D3(BJ)": -0.16}, "a typical top over the free gas": {"r²SCAN+rVV10": 2.48, "r²SCAN": 2.57, "rev-vdW-DF2": 2.6, "PBE0-D3(BJ)": 2.52, "note": "It's over 2 bonds. The potential found a path of this reaction's own at only 3 of 24 random bonds."}, "a typical barrier": {"r²SCAN+rVV10": 2.58, "r²SCAN": 2.58, "rev-vdW-DF2": 2.7, "PBE0-D3(BJ)": 2.64, "note": "It's over 2 bonds. The potential found a path of this reaction's own at only 3 of 24 random bonds."}, "a typical energy of reaction": {"r²SCAN+rVV10": 0.28, "r²SCAN": 0.37, "rev-vdW-DF2": 0.45, "PBE0-D3(BJ)": 0.26, "note": "It's over 2 bonds. The potential found a path of this reaction's own at only 3 of 24 random bonds."}}, "methods_agree_on": {"the sign of the lowest energy of reaction": true, "the sign of a typical energy of reaction": true, "the order of the bonds' tops": false, "the order of their energies of reaction": true}, "bonds": [{"cell": 1, "atoms_M_and_X": [37, 3], "chosen_for": "being typical", "outcome": "The path has one saddle. The products' lowest form is 0.68 eV under the path's own end.", "over_the_free_gas_and_the_bare_film_eV": {"before the top": {"r²SCAN+rVV10": -0.1, "r²SCAN": -0.02, "rev-vdW-DF2": -0.09, "PBE0-D3(BJ)": -0.13}, "top": {"r²SCAN+rVV10": 2.7, "r²SCAN": 2.79, "rev-vdW-DF2": 2.8, "PBE0-D3(BJ)": 2.74}, "products": {"r²SCAN+rVV10": 0.1, "r²SCAN": 0.19, "rev-vdW-DF2": 0.28, "PBE0-D3(BJ)": 0.1}}, "barrier_eV": {"r²SCAN+rVV10": 2.8, "r²SCAN": 2.8, "rev-vdW-DF2": 2.89, "PBE0-D3(BJ)": 2.87}, "r²SCAN+rVV10": {"zero-point_energies_to_add_eV": {"before the top": 0.05, "top": 0.15, "products": 0.24}, "top's_imaginary_wavenumber_with_the_rest_of_the_film_held_per_cm": 1173, "bare_film": {"M's_neighbours_Å": "O 1.63, O 1.64, O 1.64, Si 2.35", "X's_neighbours_Å": "O 1.61, O 1.63, O 1.64, Si 2.35", "angles_at_X_from_M_degrees": [105, 112, 116], "distances_Å": {"M–X": 2.35}, "Bader_charges": {"M": 2.47, "X": 2.44}, "gap_at_Γ_eV": {"r²SCAN+rVV10": 5.02, "PBE0-D3(BJ)": 6.75}}, "before the top": {"distances_Å": {"M–X": 2.35, "M–Y": 6.0, "Y–H": 0.75, "X–H": 5.12}, "Bader_charges": {"M": 2.54, "X": 2.44, "Y": 0.01, "H": 0.0}, "Y's_neighbours_Å": "H 0.75", "gap_at_Γ_eV": {"r²SCAN+rVV10": 5.02, "PBE0-D3(BJ)": 6.75}}, "top": {"distances_Å": {"M–X": 2.63, "M–Y": 1.76, "Y–H": 1.19, "X–H": 1.64}, "Bader_charges": {"M": 2.76, "X": 3.15, "Y": -0.56, "H": -0.45}, "other_bonds_changed": {"made": {"Si(X)–H(Y)": 1}}, "gap_at_Γ_eV": {"r²SCAN+rVV10": 4.19, "PBE0-D3(BJ)": 5.82}}, "products": {"distances_Å": {"M–X": 3.87, "M–Y": 1.45, "Y–H": 4.09, "X–H": 1.46}, "Bader_charges": {"M": 3.12, "X": 3.12, "Y": -0.65, "H": -0.67}, "Y's_neighbours_Å": "Si 1.45", "gap_at_Γ_eV": {"r²SCAN+rVV10": 5.02, "PBE0-D3(BJ)": 6.74}}, "atoms_about_M_at_the_top_Å": "Si(M) 0.00 0.00 0.00; O 0.28 1.38 0.78; O -1.42 -0.67 0.38; O 0.23 0.39 -1.58; H(Y) 1.49 -0.90 -0.24; Si(X) 1.87 -1.46 1.14; H(H) 2.59 -1.37 -0.34; Si 1.35 1.36 -2.24; O 0.89 -1.39 2.50; O 2.71 1.40 -1.33; O 3.11 -0.57 1.67; O 1.77 -3.05 0.90; O 2.96 -1.54 -3.19; O 3.82 -3.40 -1.55", "rates": {"25 °C": {"log10_prefactor_per_s": 9.4, "log10_rate_once_there_per_s": -37.9, "log10_rate_at_1_bar_per_s": -40.7, "its_range_over_the_methods": [-42.4, -40.7], "free_energy_of_reaction_eV": 0.65}, "400 °C": {"log10_prefactor_per_s": 9.6, "log10_rate_once_there_per_s": -11.4, "log10_rate_at_1_bar_per_s": -14.5, "its_range_over_the_methods": [-15.3, -14.5], "free_energy_of_reaction_eV": 1.17}, "900 °C": {"log10_prefactor_per_s": 9.5, "log10_rate_once_there_per_s": -2.5, "log10_rate_at_1_bar_per_s": -5.7, "its_range_over_the_methods": [-6.1, -5.7], "free_energy_of_reaction_eV": 1.86}}}}, {"cell": 1, "atoms_M_and_X": [40, 30], "chosen_for": "being typical", "no_result": "r²SCAN+rVV10 gave no result here. The products fell back."}, {"cell": 2, "atoms_M_and_X": [12, 19], "chosen_for": "a low top and being typical", "outcome": "The path has one saddle.", "over_the_free_gas_and_the_bare_film_eV": {"before the top": {"r²SCAN+rVV10": -0.1, "r²SCAN": -0.01, "rev-vdW-DF2": -0.1, "PBE0-D3(BJ)": -0.12}, "top": {"r²SCAN+rVV10": 2.26, "r²SCAN": 2.35, "rev-vdW-DF2": 2.41, "PBE0-D3(BJ)": 2.3}, "products": {"r²SCAN+rVV10": 0.46, "r²SCAN": 0.55, "rev-vdW-DF2": 0.62, "PBE0-D3(BJ)": 0.43}}, "barrier_eV": {"r²SCAN+rVV10": 2.36, "r²SCAN": 2.36, "rev-vdW-DF2": 2.51, "PBE0-D3(BJ)": 2.42}, "r²SCAN+rVV10": {"zero-point_energies_to_add_eV": {"before the top": 0.04, "top": 0.13, "products": 0.23}, "top's_imaginary_wavenumber_with_the_rest_of_the_film_held_per_cm": 708, "bare_film": {"M's_neighbours_Å": "O 1.61, O 1.63, O 1.64, Si 2.33", "X's_neighbours_Å": "O 1.64, O 1.65, Si 2.33, Si 2.37", "angles_at_X_from_M_degrees": [103, 113, 114], "distances_Å": {"M–X": 2.33}, "Bader_charges": {"M": 2.33, "X": 1.88}, "gap_at_Γ_eV": {"r²SCAN+rVV10": 4.66, "PBE0-D3(BJ)": 6.37}}, "before the top": {"distances_Å": {"M–X": 2.34, "M–Y": 4.25, "Y–H": 0.75, "X–H": 4.43}, "Bader_charges": {"M": 2.31, "X": 1.9, "Y": 0.0, "H": 0.0}, "Y's_neighbours_Å": "H 0.75", "gap_at_Γ_eV": {"r²SCAN+rVV10": 4.65, "PBE0-D3(BJ)": 6.37}}, "top": {"distances_Å": {"M–X": 2.65, "M–Y": 1.67, "Y–H": 1.33, "X–H": 1.63}, "Bader_charges": {"M": 2.96, "X": 2.4, "Y": -0.71, "H": -0.49}, "other_bonds_changed": {"made": {"Si(X)–H(Y)": 1}}, "gap_at_Γ_eV": {"r²SCAN+rVV10": 4.48, "PBE0-D3(BJ)": 6.08}}, "products": {"distances_Å": {"M–X": 3.13, "M–Y": 1.47, "Y–H": 2.14, "X–H": 1.47}, "Bader_charges": {"M": 3.12, "X": 2.49, "Y": -0.69, "H": -0.66}, "Y's_neighbours_Å": "Si 1.47", "gap_at_Γ_eV": {"r²SCAN+rVV10": 5.6, "PBE0-D3(BJ)": 7.34}}, "atoms_about_M_at_the_top_Å": "Si(M) 0.00 0.00 0.00; O -0.57 1.49 -0.09; O 0.93 -0.20 -1.30; O 0.74 -0.20 1.44; H(Y) -0.49 -1.59 0.03; Si(X) -1.92 -1.73 -0.61; Si 2.50 0.15 -1.55; H(H) -0.97 -2.84 0.11; O -2.70 -0.41 -1.32; O -1.61 -2.56 -1.99; Si -3.12 -2.21 1.31; O -2.15 -2.86 2.43", "rates": {"25 °C": {"log10_prefactor_per_s": 9.5, "log10_rate_once_there_per_s": -30.4, "log10_rate_at_1_bar_per_s": -32.9, "its_range_over_the_methods": [-35.4, -32.9], "free_energy_of_reaction_eV": 1.0}, "400 °C": {"log10_prefactor_per_s": 9.5, "log10_rate_once_there_per_s": -8.2, "log10_rate_at_1_bar_per_s": -11.1, "its_range_over_the_methods": [-12.1, -11.1], "free_energy_of_reaction_eV": 1.51}, "900 °C": {"log10_prefactor_per_s": 9.3, "log10_rate_once_there_per_s": -0.8, "log10_rate_at_1_bar_per_s": -3.6, "its_range_over_the_methods": [-4.3, -3.6], "free_energy_of_reaction_eV": 2.21}}}}, {"cell": 3, "atoms_M_and_X": [3, 20], "chosen_for": "a low top and low products", "outcome": "The path has one saddle.", "over_the_free_gas_and_the_bare_film_eV": {"before the top": {"r²SCAN+rVV10": -0.11, "r²SCAN": -0.02, "rev-vdW-DF2": -0.11, "PBE0-D3(BJ)": -0.14}, "top": {"r²SCAN+rVV10": 2.31, "r²SCAN": 2.4, "rev-vdW-DF2": 2.35, "PBE0-D3(BJ)": 2.38}, "products": {"r²SCAN+rVV10": -0.14, "r²SCAN": -0.08, "rev-vdW-DF2": 0.0, "PBE0-D3(BJ)": -0.16}}, "barrier_eV": {"r²SCAN+rVV10": 2.43, "r²SCAN": 2.42, "rev-vdW-DF2": 2.46, "PBE0-D3(BJ)": 2.51}, "r²SCAN+rVV10": {"zero-point_energies_to_add_eV": {"before the top": 0.05, "top": 0.12, "products": 0.24}, "top's_imaginary_wavenumber_with_the_rest_of_the_film_held_per_cm": 1217, "bare_film": {"M's_neighbours_Å": "O 1.62, O 1.63, O 1.65, Si 2.37", "X's_neighbours_Å": "O 1.63, O 1.64, O 1.65, Si 2.37", "angles_at_X_from_M_degrees": [107, 110, 112], "distances_Å": {"M–X": 2.37}, "Bader_charges": {"M": 2.45, "X": 2.54}, "gap_at_Γ_eV": {"r²SCAN+rVV10": 4.81, "PBE0-D3(BJ)": 6.54}}, "before the top": {"distances_Å": {"M–X": 2.37, "M–Y": 3.36, "Y–H": 0.75, "X–H": 4.09}, "Bader_charges": {"M": 2.43, "X": 2.48, "Y": -0.01, "H": 0.01}, "Y's_neighbours_Å": "H 0.75", "gap_at_Γ_eV": {"r²SCAN+rVV10": 4.82, "PBE0-D3(BJ)": 6.55}}, "top": {"distances_Å": {"M–X": 2.74, "M–Y": 1.72, "Y–H": 1.15, "X–H": 1.81}, "Bader_charges": {"M": 3.14, "X": 2.63, "Y": -0.39, "H": -0.5}, "other_bonds_changed": {"made": {"Si(M)–H(H)": 1}}, "gap_at_Γ_eV": {"r²SCAN+rVV10": 4.27, "PBE0-D3(BJ)": 5.89}}, "products": {"distances_Å": {"M–X": 3.52, "M–Y": 1.46, "Y–H": 2.2, "X–H": 1.45}, "Bader_charges": {"M": 3.13, "X": 3.13, "Y": -0.67, "H": -0.68}, "Y's_neighbours_Å": "Si 1.46", "gap_at_Γ_eV": {"r²SCAN+rVV10": 4.87, "PBE0-D3(BJ)": 6.61}}, "atoms_about_M_at_the_top_Å": "Si(M) 0.00 0.00 0.00; H(H) -1.45 -0.24 0.51; O 0.92 -0.36 1.31; O 0.09 -0.71 -1.48; O 0.58 1.49 -0.40; H(Y) -1.05 -1.31 0.38; Si(X) -2.14 1.35 1.04; Si 0.79 -1.19 2.71; O -2.16 1.09 2.67; O -2.00 2.93 0.70; O -3.53 0.76 0.41; O 0.62 -2.76 2.33", "rates": {"25 °C": {"log10_prefactor_per_s": 9.9, "log10_rate_once_there_per_s": -31.1, "log10_rate_at_1_bar_per_s": -33.7, "its_range_over_the_methods": [-35.1, -33.7], "free_energy_of_reaction_eV": 0.4}, "400 °C": {"log10_prefactor_per_s": 9.9, "log10_rate_once_there_per_s": -8.3, "log10_rate_at_1_bar_per_s": -11.4, "its_range_over_the_methods": [-12.0, -11.4], "free_energy_of_reaction_eV": 0.92}, "900 °C": {"log10_prefactor_per_s": 9.7, "log10_rate_once_there_per_s": -0.7, "log10_rate_at_1_bar_per_s": -3.8, "its_range_over_the_methods": [-4.2, -3.8], "free_energy_of_reaction_eV": 1.61}}}}], "run_times": ["r²SCAN+rVV10 relaxation of the film alone, in VASP, 3 runs (110 atoms): 232 to 290 s each on 16 vCPUs (AMD EPYC, Intel Xeon).", "a search for the reaction's paths with the learned potential PET-MAD and D3(BJ), 3 runs (112 atoms): 5,596 to 6,055 s each on 8 vCPUs (Intel Xeon).", "r²SCAN+rVV10 search for the saddle and its two sides, in VASP, with the learned potential PET-MAD choosing the steps, 4 runs (112 atoms): 1,537 to 16,075 s each on 16 vCPUs (AMD EPYC, Intel Xeon).", "r²SCAN+rVV10 relaxation of the products, in VASP, with the learned potential PET-MAD choosing the steps, 4 runs (112 atoms): 180 to 315 s each on 16 vCPUs (AMD EPYC, Intel Xeon).", "single points in r²SCAN+rVV10, then rev-vdW-DF2, then r²SCAN, then PBE0-D3(BJ), in VASP, 13 runs (2 to 112 atoms): 162 to 2,044 s each on 16 vCPUs (AMD EPYC, Intel Xeon).", "r²SCAN+rVV10 vibrations of the reacting atoms, by finite differences, in VASP, 12 runs (110 to 112 atoms): 618 to 1,697 s each on 16 vCPUs (AMD EPYC, Intel Xeon).", "r²SCAN+rVV10 single points with no spin, opposed spins and as a triplet, in VASP, 6 runs (112 atoms): 436 to 563 s each on 16 vCPUs (AMD EPYC, Intel Xeon).", "r²SCAN+rVV10 relaxation of the film once the gas is taken out, in VASP, with the learned potential PET-MAD choosing the steps, 3 runs (110 atoms): 175 to 252 s each on 16 vCPUs (AMD EPYC).", "r²SCAN+rVV10 relaxation and vibrations of the free gas, in VASP (2 atoms): 198 s on 16 vCPUs (AMD EPYC)."]}